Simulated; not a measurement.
{"formula": "Ba4Nb4O11", "space_group": "P4/mmm", "property": "plasma frequency and Fermi velocity", "method": {"name": "r²SCAN", "program": "The DFT code and BoltzTraP2 26.3.1", "known_error": "In our tests on 28 metals, its plasma frequencies missed the measured ones by 13% in the median and were mostly too high, most of all in the magnets Fe and FeSn, at 1.7 and 2.6 times the measured."}, "notes": ["BoltzTraP2 interpolated the bands from 189 irreducible k-points. The sums over the Fermi surface are at 300 K, without spin–orbit coupling. The plasma frequency is Drude's, unscreened. All electrons are taken to have one mean free path λ, which isn't calculated. Correlations that make electrons heavier are left out."], "values": {"plasma_frequency_eV": 3.69, "rms_fermi_velocity_1e5_m_per_s": 5.9, "resistivity_times_mean_free_path_1e-16_ohm_m2": 21.9, "lowest_plasma_frequency_eV": 1.87, "highest_plasma_frequency_eV": 4.32, "resistivity_times_mean_free_path_along_best_axis_1e-16_ohm_m2": 16.2, "resistivity_times_mean_free_path_along_worst_axis_1e-16_ohm_m2": 76.5}, "structure": {"cell": {"a": 5.786, "c": 8.23}, "sites": [["Ba", "2e", 0, 0.5, 0.5], ["Ba", "2f", 0, 0.5, 0], ["Nb", "2g", 0, 0, 0.2488], ["Nb", "2h", 0.5, 0.5, 0.2469], ["O", "1a", 0, 0, 0], ["O", "1b", 0, 0, 0.5], ["O", "1c", 0.5, 0.5, 0], ["O", "8r", 0.2504, 0.2504, 0.2504]], "relaxed_in": "r²SCAN", "starting_structure": "a calculated one from the Open Quantum Materials Database"}, "ground_state": {"method": "r²SCAN", "program": "dft", "energy_above_hull_meV_per_atom": 83, "magnetic_order": "none"}, "notes_on_the_results": {"notes": ["The plasma frequency is 4.32 eV in the ab plane and 1.87 along c, with a root mean square of 3.69. On their own k-mesh, these sums have 0.22 states per eV and atom at the Fermi level.", "The resistivity times λ is 16.2 × 10⁻¹⁶ Ω m² in the ab plane and 76.5 along c, with a harmonic mean of 21.9."]}, "run_times": {"this_property": ["r²SCAN single point with band energies, 5 runs (19 atoms, 150 k-points): from 10 s (bands at 39 k-points) to 28 s (bands at 320 k-points) on 16 vCPUs (AMD EPYC), summing to 90 s.", "BoltzTraP2, band interpolation and Boltzmann transport, 3 runs (19 atoms, 7 bands): from 4 s (189 irreducible k-points) to 5 s (84 irreducible k-points) on 4 vCPUs (AMD EPYC), summing to 14 s.", "Together these used 25 vCPU-minutes."]}}